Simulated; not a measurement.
{"formula": "LiAlPo2", "space_group": "I-42d", "property": "relaxed structure and formation energy", "method": {"name": "r²SCAN+rVV10", "program": "our DFT code", "known_error": "On compounds with a large volume per atom in our tests, it missed measured formation enthalpies by 0.06 eV per atom and volumes by 1.7% on average."}, "notes": ["A learned potential took the relaxation's first steps, and DFT finished it. No distortion of lower symmetry was looked for, except any that an order of spins or orbitals brings, so the crystal may be unstable against one.", "The values with spin–orbit coupling rest on a further run, with no atom moved. All the others leave it out. In our tests on six compounds, our DFT code and VASP differed by 0.01 eV per atom on average in the coupling's effect on the formation energy.", "The hull is built from a list of measured and predicted phases of these elements, in the same method. Most of those were relaxed by a learned potential and then loosely by DFT, which in a few left the potential's cell as it was.", "Without spin–orbit coupling, which lowers free atoms of Tl, Pb, Bi and Po, the cohesive energy is too high.", "The density takes Po's mass number as 209.", "The formation energy is relative to bcc Li, fcc Al and simple cubic Po.", "Nearly all the compounds of Po from which the hull is built are copies of like elements' compounds, so a missing competing phase is likelier than usual.", "Polonium has no stable isotope, so this crystal is radioactive.", "Without spin–orbit coupling, the gap in r²SCAN+rVV10 of a compound of Pb, Bi or Po can be far wider than the real one, as it is in PbTe and Bi₂Te₃.", "With spin–orbit coupling a gap in r²SCAN+rVV10 is usually too narrow, so it needn't be nearer the real one than the gap without."], "values": {"formation_energy_eV_per_atom": -0.552, "energy_above_hull_meV_per_atom": 0, "cohesive_energy_eV_per_atom": 3.12, "band_gap_eV": 1.82, "gap_is_direct": true, "least_direct_gap_eV": 1.82, "density_g_per_cm3": 5.76, "volume_Å3_per_atom": 32.54, "magnetic_order": "none", "formation_energy_with_spin_orbit_eV_per_atom": -0.452, "band_gap_with_spin_orbit_eV": 1.09, "least_direct_gap_with_spin_orbit_eV": 1.09, "dimensions_of_bonding": 3, "is_polar": false, "nearest_neighbours_Å": {"Al–Po": 2.72, "Li–Po": 2.82}, "neighbours": {"Li": "4 Po at 2.82 Å [tetrahedron, angles 107 to 115°]", "Al": "4 Po at 2.72 Å [tetrahedron]", "Po": "2 Al at 2.72 Å and 2 Li at 2.82 Å"}, "lowest_mixture_of_other_formulas": [{"formula": "Al2Po3", "space_group": "P2_1/c", "share_of_atoms": 0.625, "formation_energy_eV_per_atom": -0.274, "structure_is_by_analogy": true}, {"formula": "Li2Po", "space_group": "Fm-3m", "share_of_atoms": 0.375, "formation_energy_eV_per_atom": -0.981, "structure_is_by_analogy": true}], "energy_above_that_mixture_meV_per_atom": -14}, "structure": {"cell": {"a": 6.551, "c": 12.133}, "sites": [["Li", "4a", 0, 0, 0], ["Al", "4b", 0, 0, 0.5], ["Po", "8d", 0.2629, 0.25, 0.125]], "relaxed_in": "r²SCAN+rVV10", "before_relaxation": {"source": "a guess, made by putting other elements into another crystal's structure, with its cell estimated from like compounds, by learned potentials and a fit to DFT's volumes", "space_group": "I-42d", "cell": {"a": 6.598, "c": 12.287}, "sites": [["Li", "4a", 0, 0, 0], ["Al", "4b", 0, 0, 0.5], ["Po", "8d", 0.2693, 0.25, 0.125]]}}, "notes_on_the_results": {"notes": ["Another structure of this formula, one built by analogy with a form of LiAlSe₂, in space group Pna2_1, lies 4 meV per atom above the crystal, which counts as a tie, and has nearly the same volume.", "The relaxed crystal is itself among the listed phases, one built by analogy with a form of LiAlTe₂.", "No moments survive from a start with parallel spins.", "The band gap is direct, at Γ."]}, "run_times": {"relaxation_and_ground_state": ["The learned potential PET-MAD, first guess at the structure, which DFT may not use (8 atoms): 16 s on 4 vCPUs (AMD EPYC).", "Our DFT code, r²SCAN+rVV10 single point, 3 runs (8 atoms): from 23 s (3×3×3 k-mesh) to 71 s (32 k-points, spin-polarised) on 4 vCPUs (Intel Xeon), summing to 2.1 min.", "Our DFT code, r²SCAN+rVV10 relaxation (8 atoms, 32 k-points, 8 steps): 4.3 min on 4 vCPUs (Intel Xeon).", "Our DFT code, r²SCAN+rVV10 single point with band energies, 2 runs (8 atoms, 32 k-points): 27 s (bands at 3 k-points) and 36 s (bands at 39 k-points) on 4 vCPUs (Intel Xeon).", "Our DFT code, r²SCAN+rVV10+SOC single point with band energies, 2 runs (8 atoms, 3×3×3 k-mesh): 28 s (bands at 9 k-points) and 80 s (with a search for the band edges over many further k-points) on 16 vCPUs (Intel Xeon).", "Together these used 60 vCPU-minutes."]}}